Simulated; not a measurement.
{"formula": "Sc6TaO12", "space_group": "R-3", "property": "Bader charges", "method": {"name": "r²SCAN, with Bader's analysis of the density", "program": "our DFT code", "known_error": "In our tests on over 100 crystals, our DFT code's and VASP's mean charges of an element differed by 0.01 e in the median, and by about 0.3 e at most, in perchlorates, where our DFT code's match a calculation with all the electrons."}, "notes": ["A Bader charge is not an oxidation state: in a salt it's usually smaller, and in an alloy it also counts how the atoms share the space.", "Our own script averages the atoms' charges, and gives any maximum of the density on a bond between two like atoms of a non-metal or metalloid to those atoms.", "Electrons between the atoms, as in an electride, count as an atom's unless the density has a maximum there.", "The values leave out spin–orbit coupling.", "The remaining notes are on the crystal's structure and ground state.", "Without a U, r²SCAN can turn an insulating oxide or halide with moments into a metal.", "r²SCAN can give a metal moments that are too large, or that the real one lacks, and can choose the wrong order."], "caution": "The crystal's structure or ground state is in some doubt; see the notes after the results.", "values": {"mean_charges_e": {"Sc": 2.12, "Ta": 3.04, "O": -1.31}, "mean_basin_volumes_Å3": {"Sc": 8.4, "Ta": 8.9, "O": 13.1}}, "structure": {"cell": {"a": 9.285, "c": 8.728}, "sites": [["Sc", "18f", 0.035, 0.2513, 0.642], ["Ta", "3a", 0, 0, 0], ["O", "18f", 0.0257, 0.1928, 0.8801], ["O", "18f", 0.0258, 0.2146, 0.394]], "relaxed_in": "r²SCAN", "starting_structure": "a calculated one from the Alexandria database"}, "ground_state": {"method": "r²SCAN", "program": "our DFT code", "energy_above_hull_meV_per_atom": 67, "magnetic_order": "ferromagnetic", "kind_of_order_is_decided_in_this_method": false}, "notes_on_the_results": {"notes": ["The remaining notes are on the crystal's structure and ground state.", "The magnetic order is undecided, since no order with opposed spins was tried.", "The ground state's Fermi level lies about 0.2 eV below a gap of about 4.5 eV, with 1 hole between them for every 19 atoms."]}, "run_times": {"this_property": ["Our DFT code, r²SCAN single point with Bader charges (19 atoms, 8×8×8 k-mesh, spin-polarised): 36 s on 16 vCPUs (AMD EPYC)."]}}